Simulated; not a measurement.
{"material": "amorphous SiO₂/largely crystalline HfO₂ with an oxide layer of 50% Dy and 50% P", "family": "dipole layers between amorphous silica and largely crystalline hafnia", "design": {"dopant": "Dy", "codopant": "P", "share": 50}, "added_cations_1e14_per_cm2": {"Dy": 3.63, "P": 3.63}, "method": "Learned potentials made this structure. NEP89 quenched the two films, and PET-MAD relaxed them, and then, with every mass set to 25 u, melted the middle of the stack at 5000 K, held it at 3200 K for 4.5 ps, cooled it to 1400 K in 9 ps and then to 100 K, and relaxed it. r²SCAN in our DFT code at 500 eV (PAW, Γ point, dipole correction) then relaxed it for up to 12 steps, towards 0.12 eV/Å. Atoms tagged 0 stayed where the potentials put them, and those tagged 2 moved as one body. The undoped stacks' and crystalline oxides' values were calculated beforehand in our DFT code, with the same PAW files. A threshold shift is the vacuum step of a blank, which is the same stack with a layer of HfO₂, less this stack's. The learned potential is poor for open 4f shells, so it melted Y in place of Dy, and only the DFT relaxation tells the two apart. There Dy is trivalent, with its 4f electrons held in the core, so their levels are left out of the gap. In trials with P alone, no chain of bonds joined the silica to the hafnia in 3 of 16 cells. The shift of such a cell is that of two separate faces with the oxide between them, and not of a bonded gate stack.", "check_against_measurements": "This method missed its check: for six elements, differences between mean shifts were 0.32 V off, where 0.25 was allowed and predicting no change gives 0.44. That supports a large change's direction, and not its size. The other quantities are unchecked. Measured with Dy alone, in other stacks: about −0.25 V from a 1 nm cap, of which an unknown share reached the interface (Van Elshocht et al., Journal of Vacuum Science and Technology B 27, 209, 2009). No measured shift was compared for P.", "limits": "There is no silicon channel, gate metal or fixed charge, and the layer was put at the interface by hand. The potentials have no explicit long-range electrostatics. PET-MAD's energies favour large dipoles more than r²SCAN's do, so it probably exaggerates differences between layers. The slab's free faces can set its gap. The melt's height is fixed by an assumed volume for each oxide, which the added thickness mostly repeats.", "note": "This is one small glass. Its step scatters from glass to glass by 0.6 to 1.2 V, depending on the layer, so only the mean of many is a prediction. A state's shares are as our DFT code divides it among the atoms, and another division would give other shares.", "caution": "Some of these results are doubtful; see the notes after them.", "zero_of_the_shifts": "The blank only adds HfO₂ to HfO₂, which should shift nothing, yet its vacuum step lies 0.26 ± 0.05 V from that of the stack with no layer, for an unknown cause. So the zero of these shifts is unsure by about that much, and those from the blank were mostly more negative than the measured ones. This layer's mean shift is negative from the blank and positive from the stack with no layer, so the calculation doesn't show which way it moves a threshold.", "threshold_shift_of_all_cells_V": {"mean": -0.204, "standard_error": 0.08, "cells": 128, "mean_from_the_stack_with_no_layer": 0.061}, "r2SCAN": {"vacuum_step_hafnia_less_silica_eV": -2.483, "slab_gap_eV": 2.941, "highest_filled_state_shares": {"O": 0.95, "Si": 0.05, "Hf": 0.0, "P": 0.0, "Dy": 0.0}, "lowest_empty_state_shares": {"O": 0.37, "Si": 0.0, "Hf": 0.59, "P": 0.0, "Dy": 0.04}, "threshold_shift_V": 0.692, "largest_force_left_eV_per_angstrom": 1.479, "dopants": {"Dy": {"effective_coordination_number": 5.81, "oxygen_bond_angstrom": 2.302, "share_of_its_oxygens_on_Si": 0.05, "share_of_its_oxygens_on_Hf": 0.73}, "P": {"effective_coordination_number": 3.93, "oxygen_bond_angstrom": 1.542, "share_of_its_oxygens_on_Si": 0.12, "share_of_its_oxygens_on_Hf": 0.56}}, "Si_O_Si_bridges": 47, "oxygens_on_one_Si": 3, "O_O_bonds": 0}, "structure_from_the_learned_potentials": {"cell_angstrom": [10.5, 10.5, 30.0], "elements": "O O Si O Si O Si O O O O Si O Si O O Si O O O O O O Si O O O O Si O O O Si Si Si O O Si O O Si O Si O O Si Si O O Si O Si Si O Si Si O O O O O O O O O O O Si O O Si Si Hf O O Hf O Hf Hf O O O O O O Hf O Hf O O O O O Hf Hf O Hf Hf O O Hf Hf O O Hf Hf Hf O O Hf O Hf O O O O O O Hf Hf O O O Hf O Hf O O O O O O O O O O O O Hf O O O Hf Hf O O O O O O P O Dy O P O Dy Dy O P Dy O O O O P O O", "tags": "111000110001001010101111110011110111101001001100010100001011100110110101222222112212222211212222122111211211212111222212121211211121111121121121111111111111111111111111", "positions_angstrom": [[9.11, 4.626, 9.671], [3.461, 5.598, 10.072], [0.77, 6.611, 11.244], [10.055, 2.446, 9.084], [4.059, 4.326, 6.134], [10.076, 6.903, 7.926], [3.55, 6.572, 11.384], [8.163, 1.545, 12.551], [9.13, 8.247, 6.048], [6.52, 6.773, 7.889], [8.006, 0.011, 5.98], [4.676, 9.35, 10.928], [5.602, 4.932, 6.069], [1.937, 6.441, 5.827], [1.231, 7.413, 9.878], [5.473, 0.71, 6.717], [6.432, 5.603, 11.94], [7.048, 4.171, 8.121], [7.432, 6.819, 12.356], [9.766, 10.467, 7.833], [8.788, 0.337, 10.227], [5.759, 8.431, 10.138], [4.302, 0.173, 10.055], [3.306, 1.404, 9.633], [7.306, 2.86, 10.448], [9.988, 7.431, 11.805], [3.003, 5.303, 5.288], [2.064, 6.485, 7.452], [8.894, 0.258, 11.815], [6.915, 4.19, 12.67], [1.453, 3.991, 9.13], [4.872, 6.046, 12.236], [3.913, 1.186, 6.561], [8.441, 7.822, 11.522], [7.574, 4.234, 9.628], [4.995, 9.94, 12.45], [2.131, 6.535, 12.224], [9.46, 9.825, 6.343], [6.614, 5.35, 10.356], [7.665, 1.368, 8.174], [1.809, 9.397, 6.084], [8.119, 7.753, 9.91], [6.841, 5.403, 7.066], [6.835, 9.361, 8.093], [8.24, 9.316, 12.191], [0.034, 3.808, 10.025], [6.793, 7.977, 8.948], [0.389, 10.054, 5.559], [3.007, 0.001, 5.851], [5.132, 0.816, 13.314], [3.948, 2.685, 5.842], [3.032, 4.298, 9.153], [1.074, 7.456, 8.287], [0.328, 6.162, 5.522], [9.141, 1.09, 8.849], [9.542, 6.713, 6.4], [1.414, 1.958, 13.291], [3.537, 4.511, 7.615], [3.77, 2.964, 9.823], [5.668, 1.944, 12.304], [0.458, 5.094, 11.054], [3.166, 1.264, 8.007], [1.465, 8.93, 7.647], [0.052, 2.814, 11.378], [3.579, 8.186, 11.134], [2.218, 7.992, 5.322], [10.482, 0.272, 12.161], [7.073, 2.663, 12.026], [8.254, 5.712, 6.286], [2.042, 1.178, 10.672], [6.946, 0.243, 7.223], [0.907, 1.55, 11.775], [9.874, 8.775, 24.274], [2.87, 2.277, 22.705], [8.119, 4.681, 24.701], [8.122, 0.867, 23.186], [9.868, 2.28, 22.702], [4.621, 0.867, 23.189], [2.056, 4.735, 19.549], [10.362, 1.75, 18.51], [2.87, 7.525, 22.689], [1.122, 9.919, 24.706], [8.202, 0.972, 20.989], [8.125, 9.924, 24.707], [9.872, 4.998, 22.886], [6.372, 8.776, 24.278], [6.37, 10.252, 22.897], [1.123, 6.113, 23.169], [8.491, 2.056, 16.618], [7.186, 5.707, 18.714], [4.618, 9.923, 24.712], [0.214, 4.049, 20.055], [9.877, 7.526, 22.686], [2.872, 3.531, 24.287], [6.371, 3.534, 24.282], [8.12, 2.238, 24.658], [1.764, 2.377, 17.444], [9.87, 3.532, 24.284], [9.873, 10.252, 22.89], [4.256, 5.328, 16.158], [2.69, 0.788, 20.155], [9.086, 5.16, 19.479], [4.623, 2.236, 24.662], [5.976, 0.758, 18.746], [6.248, 5.197, 20.412], [1.122, 0.866, 23.184], [9.479, 0.179, 17.485], [5.435, 3.456, 20.324], [1.122, 7.477, 24.645], [9.801, 2.188, 20.501], [1.122, 4.675, 24.702], [6.366, 9.192, 18.566], [2.159, 1.501, 15.648], [2.605, 6.733, 18.865], [6.372, 4.999, 22.881], [8.124, 7.483, 24.64], [6.367, 2.278, 22.702], [2.874, 4.996, 22.888], [3.095, 7.576, 20.654], [8.122, 6.116, 23.167], [1.642, 6.155, 21.03], [4.623, 4.68, 24.703], [8.101, 6.108, 21.062], [2.871, 8.774, 24.277], [2.132, 9.237, 20.21], [4.283, 7.004, 17.607], [1.117, 2.232, 24.659], [4.654, 6.235, 21.0], [10.044, 6.928, 19.468], [4.536, 8.438, 19.107], [6.374, 7.528, 22.688], [9.944, 9.555, 19.059], [2.537, 2.751, 19.441], [5.897, 0.689, 14.726], [2.245, 0.443, 18.194], [8.109, 3.458, 20.222], [4.625, 7.482, 24.64], [7.493, 8.648, 20.019], [6.31, 1.763, 20.524], [2.872, 10.25, 22.893], [0.951, 1.08, 21.067], [2.947, 7.716, 16.433], [4.622, 6.114, 23.167], [9.301, 8.268, 20.584], [0.435, 6.948, 16.973], [0.183, 3.054, 16.107], [7.638, 10.145, 17.231], [8.762, 7.475, 15.809], [6.118, 7.687, 17.136], [10.475, 9.292, 16.297], [9.23, 3.421, 16.323], [3.988, 2.837, 17.074], [6.303, 1.523, 16.586], [2.582, 3.746, 14.588], [4.693, 4.184, 17.138], [8.529, 4.207, 15.243], [7.486, 5.856, 16.497], [1.532, 8.685, 18.062], [6.165, 3.868, 16.818], [2.479, 2.252, 14.337], [1.955, 5.776, 15.538], [4.566, 0.815, 21.026], [9.103, 4.406, 17.548], [1.802, 4.478, 17.585], [3.714, 1.545, 13.755], [10.252, 7.747, 15.826], [4.529, 4.979, 18.485], [0.534, 7.34, 14.601]]}, "structure_after_r2SCAN": {"cell_angstrom": [10.5, 10.5, 30.0], "elements": "O O Si O Si O Si O O O O Si O Si O O Si O O O O O O Si O O O O Si O O O Si Si Si O O Si O O Si O Si O O Si Si O O Si O Si Si O Si Si O O O O O O O O O O O Si O O Si Si Hf O O Hf O Hf Hf O O O O O O Hf O Hf O O O O O Hf Hf O Hf Hf O O Hf Hf O O Hf Hf Hf O O Hf O Hf O O O O O O Hf Hf O O O Hf O Hf O O O O O O O O O O O O Hf O O O Hf Hf O O O O O O P O Dy O P O Dy Dy O P Dy O O O O P O O", "tags": "111000110001001010101111110011110111101001001100010100001011100110110101222222112212222211212222122111211211212111222212121211211121111121121121111111111111111111111111", "positions_angstrom": [[9.009, 4.525, 9.803], [3.501, 5.594, 10.035], [0.768, 6.584, 11.237], [10.055, 2.446, 9.084], [4.059, 4.326, 6.134], [10.076, 6.903, 7.926], [3.552, 6.582, 11.333], [8.04, 1.511, 12.55], [9.13, 8.247, 6.048], [6.52, 6.773, 7.889], [8.006, 0.011, 5.98], [4.697, 9.285, 10.814], [5.602, 4.932, 6.069], [1.937, 6.441, 5.827], [1.215, 7.405, 9.881], [5.473, 0.71, 6.717], [6.393, 5.597, 11.949], [7.048, 4.171, 8.121], [7.452, 6.764, 12.397], [9.766, 10.467, 7.833], [8.803, 0.348, 10.245], [5.586, 8.26, 9.963], [4.301, 0.181, 10.09], [3.272, 1.371, 9.613], [7.062, 2.817, 10.487], [10.0, 7.419, 11.849], [3.003, 5.303, 5.288], [2.064, 6.485, 7.452], [8.862, 0.253, 11.829], [6.801, 4.168, 12.724], [1.42, 4.029, 9.142], [4.85, 6.068, 12.248], [3.913, 1.186, 6.561], [8.45, 7.804, 11.568], [7.474, 4.178, 9.659], [5.48, 9.74, 12.181], [2.152, 6.464, 12.131], [9.46, 9.825, 6.343], [6.556, 5.332, 10.377], [7.665, 1.368, 8.174], [1.809, 9.397, 6.084], [8.066, 7.787, 9.98], [6.841, 5.403, 7.066], [6.835, 9.361, 8.093], [8.268, 9.298, 12.241], [0.005, 3.784, 10.048], [6.793, 7.977, 8.948], [0.389, 10.054, 5.559], [3.007, 0.001, 5.851], [5.338, 0.442, 13.242], [3.948, 2.685, 5.842], [3.008, 4.295, 9.141], [1.074, 7.456, 8.287], [0.328, 6.162, 5.522], [9.141, 1.09, 8.849], [9.542, 6.713, 6.4], [1.722, 1.864, 13.079], [3.537, 4.511, 7.615], [3.687, 2.939, 9.862], [5.528, 1.912, 12.573], [0.394, 5.084, 11.061], [3.166, 1.264, 8.007], [1.465, 8.93, 7.647], [0.098, 2.776, 11.402], [3.55, 8.222, 11.199], [2.218, 7.992, 5.322], [10.437, 0.298, 12.243], [6.904, 2.631, 12.074], [8.254, 5.712, 6.286], [1.951, 1.037, 10.529], [6.946, 0.243, 7.223], [0.92, 1.47, 11.691], [10.852, 8.394, 23.679], [3.848, 1.896, 22.11], [9.097, 4.3, 24.106], [9.1, 0.486, 22.591], [10.846, 1.899, 22.107], [5.599, 0.486, 22.594], [3.056, 4.457, 19.135], [11.378, 1.532, 17.864], [3.848, 7.144, 22.094], [2.1, 9.538, 24.111], [9.264, 0.556, 20.407], [9.103, 9.543, 24.112], [10.85, 4.617, 22.291], [7.35, 8.395, 23.683], [7.348, 9.871, 22.302], [2.102, 5.732, 22.574], [9.682, 1.828, 15.83], [7.989, 5.462, 18.146], [5.596, 9.542, 24.116], [1.11, 3.822, 19.469], [10.855, 7.145, 22.091], [3.85, 3.15, 23.692], [7.349, 3.153, 23.687], [9.098, 1.857, 24.063], [2.677, 2.132, 17.019], [10.848, 3.151, 23.689], [10.851, 9.871, 22.295], [5.305, 4.815, 15.69], [3.679, 0.465, 19.634], [9.968, 4.962, 18.89], [5.601, 1.855, 24.067], [7.011, 0.303, 18.119], [7.125, 4.752, 19.814], [2.1, 0.485, 22.589], [10.667, -0.041, 16.607], [6.391, 2.962, 19.726], [2.1, 7.096, 24.05], [10.783, 1.918, 19.883], [2.1, 4.294, 24.107], [7.428, 8.761, 17.877], [1.968, 0.816, 15.432], [3.582, 6.442, 18.342], [7.35, 4.618, 22.286], [9.103, 7.102, 24.045], [7.345, 1.897, 22.107], [3.852, 4.615, 22.293], [4.127, 7.303, 20.076], [9.1, 5.735, 22.572], [2.595, 5.879, 20.485], [5.601, 4.299, 24.108], [8.909, 5.387, 20.526], [3.85, 8.393, 23.682], [3.074, 8.911, 19.63], [5.193, 6.564, 17.014], [2.096, 1.852, 24.064], [5.566, 5.824, 20.439], [10.82, 6.759, 19.15], [5.585, 8.056, 18.541], [7.352, 7.148, 22.093], [11.116, 9.419, 18.283], [3.408, 2.439, 19.048], [6.169, 0.323, 14.607], [3.342, 0.174, 17.688], [9.074, 2.975, 19.43], [5.603, 7.101, 24.045], [8.627, 8.419, 19.377], [7.345, 1.325, 19.89], [3.85, 9.869, 22.298], [1.877, 0.679, 20.482], [3.827, 7.214, 15.88], [5.6, 5.734, 22.572], [10.478, 8.454, 19.933], [1.383, 6.587, 16.75], [1.111, 3.452, 15.472], [8.822, 9.884, 16.624], [9.555, 7.066, 15.85], [6.945, 7.386, 16.43], [11.448, 8.763, 15.68], [10.125, 3.338, 15.653], [4.842, 2.38, 16.698], [7.435, 1.136, 16.068], [3.331, 2.818, 14.737], [5.599, 3.691, 16.741], [9.24, 3.976, 14.606], [8.127, 5.46, 15.883], [2.639, 8.416, 17.416], [7.077, 3.337, 16.537], [2.711, 1.533, 14.186], [2.592, 5.14, 15.175], [5.582, 0.415, 20.44], [9.808, 4.178, 16.933], [2.8, 4.194, 17.183], [3.682, 0.445, 13.654], [11.045, 7.207, 15.606], [5.367, 4.549, 18.046], [1.033, 6.502, 14.37]]}, "notes_on_the_results": {"known_limit": "Where our DFT code holds a lanthanide's 4f shell in the core, it uses pslibrary's PAW files with an added f projector. That projector was set by agreement with VASP, so a repeat in VASP isn't wholly independent. "}, "run_times": ["melt and quench of 2 cells with the learned potential PET-MAD, 64 runs (168 atoms): 2,572 to 6,268 s each on 4 vCPUs (AMD EPYC, Intel Xeon).", "r²SCAN relaxation in our DFT code, 128 runs (168 atoms): 143 to 1,090 s each on 16 vCPUs (AMD EPYC, Intel Xeon).", "HSE06 single point in our DFT code, 4 runs (168 atoms): 658 to 1,428 s each on 16 vCPUs (AMD EPYC, Intel Xeon)."]}